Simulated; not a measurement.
{"material": "amorphous SiO₂/largely crystalline HfO₂ with an oxide layer of Sn", "family": "dipole layers between amorphous silica and largely crystalline hafnia", "design": {"dopant": "Sn", "codopant": null, "share": 50}, "added_cations_1e14_per_cm2": {"Sn": 7.26}, "method": "Learned potentials made this structure. NEP89 quenched the two films, and PET-MAD relaxed them, and then, with every mass set to 25 u, melted the middle of the stack at 5000 K, held it at 3200 K for 4.5 ps, cooled it to 1400 K in 9 ps and then to 100 K, and relaxed it. r²SCAN at 500 eV (PAW, Γ point, dipole correction) then relaxed it for up to 12 steps, towards 0.12 eV/Å. Atoms tagged 0 stayed where the potentials put them, and those tagged 2 moved as one body. The undoped stacks' and crystalline oxides' values were calculated beforehand in the DFT code, with the same PAW files. A threshold shift is the vacuum step of a blank, which is the same stack with a layer of HfO₂, less this stack's.", "check_against_measurements": "This method missed its check: for six elements, differences between mean shifts were 0.32 V off, where 0.25 was allowed and predicting no change gives 0.44. That supports a large change's direction, and not its size. The other quantities are unchecked. No measured shift was compared for Sn.", "limits": "There is no silicon channel, gate metal or fixed charge, and the layer was put at the interface by hand. The potentials have no explicit long-range electrostatics. PET-MAD's energies favour large dipoles more than r²SCAN's do, so it probably exaggerates differences between layers. The slab's free faces can set its gap. The melt's height is fixed by an assumed volume for each oxide, which the added thickness mostly repeats.", "note": "This is one small glass. Its step scatters from glass to glass by 0.6 to 1.2 V, depending on the layer, so only the mean of many is a prediction. A state's shares are as the DFT code divides it among the atoms, and another division would give other shares.", "zero_of_the_shifts": "The blank only adds HfO₂ to HfO₂, which should shift nothing, yet its vacuum step lies 0.26 ± 0.05 V from that of the stack with no layer, for an unknown cause. So the zero of these shifts is unsure by about that much, and those from the blank were mostly more negative than the measured ones. This layer's mean shift is negative from the blank and positive from the stack with no layer, so the calculation doesn't show which way it moves a threshold.", "threshold_shift_of_all_cells_V": {"mean": -0.005, "standard_error": 0.066, "cells": 121, "mean_from_the_stack_with_no_layer": 0.246}, "r2SCAN": {"vacuum_step_hafnia_less_silica_eV": -1.537, "slab_gap_eV": 2.513, "highest_filled_state_shares": {"O": 0.96, "Si": 0.0, "Hf": 0.04, "Sn": 0.0}, "lowest_empty_state_shares": {"O": 0.59, "Si": 0.03, "Hf": 0.04, "Sn": 0.34}, "threshold_shift_V": -0.089, "largest_force_left_eV_per_angstrom": 0.117, "dopants": {"Sn": {"effective_coordination_number": 4.94, "oxygen_bond_angstrom": 2.037, "share_of_its_oxygens_on_Si": 0.5, "share_of_its_oxygens_on_Hf": 0.43}}, "Si_O_Si_bridges": 40, "oxygens_on_one_Si": 16, "O_O_bonds": 0}, "structure_from_the_learned_potentials": {"cell_angstrom": [10.5, 10.5, 30.0], "elements": "O Si O O O O O O O O O O O Si Si Si O O Si Si O O O O Si Si O Si Si O Si O Si O O O O Si O Si Si O O O Si O O O O O Si O O O O O O O Si O Si O Si O O Si Si Si Si O O O O Hf O O O Hf O O O Hf O O Hf O O Hf Hf O O Hf O O O O Hf O O O O Hf Hf O Hf O Hf Hf O Hf O O O Hf O O Hf O O Hf O O O Hf Hf O Hf O O O O Hf Hf O O Hf O O O O O Hf O O Sn O O O Sn O Sn Sn O O O O O Sn O O O Sn Sn O O Sn O O", "tags": "100110001110111100110010000011100110110001111101011010011110000111001100121121222111221122211111122121222221211212221121221121112212211221112221111111111111111111111111", "positions_angstrom": [[8.17, 4.851, 14.02], [8.002, 7.991, 6.364], [7.133, 3.147, 7.734], [7.875, 6.619, 9.819], [0.792, 5.027, 10.513], [8.863, 3.274, 5.827], [6.727, 7.056, 5.977], [1.797, 2.548, 8.813], [8.864, 3.856, 11.695], [3.482, 10.098, 16.214], [5.821, 5.209, 10.515], [3.029, 1.208, 6.899], [8.765, 0.319, 11.305], [10.097, 9.989, 10.793], [2.66, 0.206, 15.012], [7.572, 10.194, 16.62], [7.755, 9.486, 5.702], [6.931, 1.698, 5.478], [4.812, 4.87, 11.705], [2.22, 8.592, 11.484], [6.109, 5.636, 8.11], [7.339, 0.576, 7.838], [0.29, 0.346, 9.601], [2.779, 5.827, 8.715], [5.842, 5.8, 6.522], [6.678, 1.872, 8.605], [9.803, 2.257, 8.282], [6.895, 0.259, 6.279], [4.826, 9.238, 9.902], [1.821, 7.432, 10.452], [10.491, 4.025, 11.566], [10.271, 7.116, 8.495], [10.006, 3.238, 6.964], [2.567, 7.85, 12.897], [3.575, 0.77, 13.79], [5.298, 10.439, 6.281], [0.379, 2.548, 10.948], [7.185, 0.69, 11.148], [10.113, 4.796, 7.41], [2.876, 5.554, 7.115], [8.895, 7.682, 9.153], [7.141, 1.944, 10.117], [0.264, 7.203, 14.114], [6.078, 10.111, 10.586], [6.887, 5.966, 13.936], [0.572, 4.518, 13.022], [8.03, 8.326, 7.948], [3.346, 5.453, 11.315], [1.516, 6.285, 6.53], [8.461, 0.864, 15.996], [1.751, 7.94, 14.282], [4.183, 9.732, 8.447], [6.77, 1.38, 12.595], [0.881, 2.665, 6.315], [4.234, 6.1, 6.392], [9.384, 8.644, 10.31], [3.744, 3.769, 14.526], [3.585, 9.309, 10.956], [2.175, 5.871, 10.24], [3.01, 3.944, 6.922], [10.464, 6.344, 7.071], [6.355, 4.455, 5.707], [4.367, 0.51, 7.485], [0.929, 4.663, 16.226], [0.914, 9.569, 11.683], [6.298, 6.364, 9.53], [2.219, 2.569, 7.234], [7.271, 3.165, 6.122], [0.422, 1.949, 9.442], [5.41, 7.731, 9.696], [9.401, 7.14, 6.065], [5.075, 1.674, 8.387], [5.294, 9.89, 19.146], [9.081, 10.128, 24.094], [6.092, 6.945, 18.6], [6.331, 3.003, 14.537], [5.581, 8.665, 22.701], [9.088, 6.036, 20.325], [2.081, 0.888, 22.514], [2.082, 3.413, 22.703], [7.332, 0.922, 24.47], [7.377, 3.395, 19.028], [0.061, 10.328, 19.453], [2.302, 6.016, 19.164], [7.33, 7.546, 22.991], [3.83, 6.172, 24.462], [0.102, 4.857, 20.618], [4.55, 0.607, 17.568], [2.082, 10.13, 24.096], [3.832, 8.98, 24.522], [9.079, 0.882, 22.512], [6.982, 8.701, 19.392], [7.318, 2.204, 20.873], [6.484, 4.374, 17.406], [9.342, 9.844, 13.706], [7.293, 7.4, 20.9], [9.109, 1.001, 20.313], [3.832, 0.922, 24.466], [2.082, 8.663, 22.704], [7.603, 7.343, 13.547], [5.582, 6.139, 22.509], [2.043, 4.466, 20.425], [3.831, 2.297, 22.995], [9.081, 3.408, 22.706], [5.582, 4.882, 24.091], [7.328, 3.732, 24.521], [3.83, 7.549, 22.993], [2.021, 1.014, 20.093], [7.33, 8.98, 24.518], [5.434, 5.953, 20.449], [3.793, 1.764, 20.82], [0.333, 3.729, 24.521], [9.131, 6.417, 15.907], [5.582, 10.131, 24.094], [9.083, 8.659, 22.703], [0.329, 6.17, 24.471], [7.533, 6.206, 17.271], [3.939, 7.383, 20.88], [9.085, 6.132, 22.51], [2.33, 2.928, 17.0], [2.076, 6.137, 22.512], [3.832, 3.732, 24.521], [7.197, 4.859, 20.461], [2.069, 7.848, 20.149], [0.331, 7.543, 22.996], [4.088, 4.581, 20.548], [5.706, 0.936, 20.456], [0.214, 7.529, 20.84], [0.332, 8.979, 24.522], [7.331, 6.173, 24.462], [2.601, 1.186, 18.157], [2.081, 4.881, 24.094], [7.33, 2.295, 22.996], [1.28, 7.913, 18.119], [7.62, 8.594, 16.166], [0.332, 2.294, 22.995], [5.581, 3.414, 22.7], [8.658, 5.074, 18.464], [8.129, 10.013, 18.184], [0.367, 1.961, 20.911], [5.584, 0.888, 22.514], [9.082, 4.88, 24.095], [0.329, 0.92, 24.466], [9.681, 2.48, 14.227], [8.002, 2.916, 13.282], [1.785, 3.351, 18.865], [1.626, 9.578, 14.443], [2.619, 9.689, 20.074], [10.082, 9.001, 18.081], [4.24, 2.398, 16.632], [8.997, 8.191, 14.723], [4.711, 2.334, 13.527], [6.071, 0.142, 16.456], [2.489, 7.202, 15.504], [7.438, 10.187, 20.66], [6.253, 5.934, 15.468], [8.921, 2.248, 18.826], [5.107, 4.193, 15.942], [3.444, 4.782, 17.053], [10.239, 9.329, 16.159], [1.521, 1.378, 15.529], [10.204, 5.153, 14.662], [2.011, 6.209, 17.146], [5.639, 5.5, 13.003], [8.757, 7.584, 18.708], [10.12, 0.648, 14.969], [4.719, 3.257, 11.815], [5.829, 1.992, 18.764]]}, "structure_after_r2SCAN": {"cell_angstrom": [10.5, 10.5, 30.0], "elements": "O Si O O O O O O O O O O O Si Si Si O O Si Si O O O O Si Si O Si Si O Si O Si O O O O Si O Si Si O O O Si O O O O O Si O O O O O O O Si O Si O Si O O Si Si Si Si O O O O Hf O O O Hf O O O Hf O O Hf O O Hf Hf O O Hf O O O O Hf O O O O Hf Hf O Hf O Hf Hf O Hf O O O Hf O O Hf O O Hf O O O Hf Hf O Hf O O O O Hf Hf O O Hf O O O O O Hf O O Sn O O O Sn O Sn Sn O O O O O Sn O O O Sn Sn O O Sn O O", "tags": "100110001110111100110010000011100110110001111101011010011110000111001100121121222111221122211111122121222221211212221121221121112212211221112221111111111111111111111111", "positions_angstrom": [[8.016, 4.892, 14.015], [8.002, 7.991, 6.364], [7.133, 3.147, 7.734], [7.87, 6.623, 9.824], [0.735, 5.06, 10.521], [8.863, 3.274, 5.827], [6.727, 7.056, 5.977], [1.797, 2.548, 8.813], [8.786, 3.88, 11.694], [3.319, 10.152, 16.152], [5.787, 5.226, 10.512], [3.029, 1.208, 6.899], [8.736, 0.321, 11.291], [10.075, 10.006, 10.789], [2.473, 0.274, 14.974], [7.362, 10.293, 16.603], [7.755, 9.486, 5.702], [6.931, 1.698, 5.478], [4.751, 4.888, 11.674], [2.183, 8.595, 11.495], [6.109, 5.636, 8.11], [7.339, 0.576, 7.838], [0.289, 0.374, 9.622], [2.779, 5.827, 8.715], [5.842, 5.8, 6.522], [6.678, 1.872, 8.605], [9.803, 2.257, 8.282], [6.895, 0.259, 6.279], [4.808, 9.234, 9.907], [1.789, 7.446, 10.452], [10.411, 4.062, 11.57], [10.271, 7.116, 8.495], [10.006, 3.238, 6.964], [2.468, 7.874, 12.936], [3.367, 0.87, 13.749], [5.298, 10.439, 6.281], [0.336, 2.595, 10.95], [7.154, 0.697, 11.148], [10.113, 4.796, 7.41], [2.876, 5.554, 7.115], [8.895, 7.682, 9.153], [7.124, 1.952, 10.119], [0.1, 7.258, 14.11], [6.047, 10.121, 10.587], [6.742, 6.014, 13.932], [0.449, 4.579, 13.041], [8.03, 8.326, 7.948], [3.284, 5.459, 11.302], [1.516, 6.285, 6.53], [8.317, 0.934, 16.022], [1.594, 7.989, 14.286], [4.183, 9.732, 8.447], [6.728, 1.386, 12.584], [0.881, 2.665, 6.315], [4.234, 6.1, 6.392], [9.383, 8.655, 10.298], [3.603, 3.894, 14.439], [3.568, 9.283, 10.971], [2.127, 5.883, 10.224], [3.01, 3.944, 6.922], [10.464, 6.344, 7.071], [6.355, 4.455, 5.707], [4.367, 0.51, 7.485], [0.694, 4.717, 16.246], [0.884, 9.582, 11.688], [6.292, 6.37, 9.527], [2.219, 2.569, 7.234], [7.271, 3.165, 6.122], [0.413, 1.975, 9.451], [5.406, 7.736, 9.693], [9.401, 7.14, 6.065], [5.075, 1.674, 8.387], [5.009, 9.97, 19.13], [8.76, 10.211, 24.102], [5.838, 7.025, 18.572], [6.178, 3.027, 14.527], [5.26, 8.748, 22.708], [8.796, 6.119, 20.338], [1.76, 0.971, 22.522], [1.761, 3.496, 22.71], [7.011, 1.005, 24.477], [7.057, 3.473, 19.05], [-0.245, 10.444, 19.428], [2.025, 6.071, 19.172], [7.009, 7.629, 22.998], [3.508, 6.256, 24.469], [-0.184, 4.953, 20.623], [4.32, 0.672, 17.542], [1.761, 10.213, 24.103], [3.511, 9.063, 24.529], [8.758, 0.965, 22.518], [6.704, 8.787, 19.376], [6.996, 2.283, 20.881], [6.219, 4.442, 17.394], [9.181, 9.892, 13.703], [6.97, 7.494, 20.9], [8.805, 1.092, 20.327], [3.51, 1.005, 24.473], [1.76, 8.746, 22.711], [7.459, 7.388, 13.55], [5.261, 6.222, 22.516], [1.754, 4.519, 20.458], [3.51, 2.38, 23.002], [8.76, 3.491, 22.713], [5.26, 4.965, 24.098], [7.007, 3.815, 24.528], [3.509, 7.632, 23.0], [1.718, 1.111, 20.076], [7.009, 9.063, 24.525], [5.136, 6.05, 20.46], [3.477, 1.839, 20.824], [0.012, 3.812, 24.528], [8.931, 6.479, 15.918], [5.261, 10.214, 24.102], [8.762, 8.742, 22.71], [0.008, 6.253, 24.478], [7.285, 6.274, 17.266], [3.638, 7.476, 20.879], [8.764, 6.215, 22.517], [2.088, 2.982, 17.028], [1.754, 6.22, 22.519], [3.511, 3.815, 24.528], [6.884, 4.942, 20.478], [1.765, 7.92, 20.172], [0.01, 7.626, 23.003], [3.792, 4.676, 20.591], [5.392, 1.013, 20.46], [-0.105, 7.627, 20.844], [0.011, 9.062, 24.529], [7.01, 6.256, 24.469], [2.371, 1.226, 18.127], [1.76, 4.964, 24.101], [7.009, 2.378, 23.003], [0.999, 7.967, 18.14], [7.401, 8.704, 16.12], [0.011, 2.377, 23.002], [5.26, 3.497, 22.707], [8.356, 5.143, 18.491], [7.874, 10.072, 18.174], [0.057, 2.051, 20.913], [5.263, 0.971, 22.521], [8.76, 4.963, 24.102], [0.008, 1.003, 24.473], [9.526, 2.516, 14.223], [7.865, 2.959, 13.259], [1.55, 3.358, 18.918], [1.447, 9.629, 14.424], [2.268, 9.766, 20.042], [9.824, 9.073, 18.087], [3.984, 2.469, 16.584], [8.822, 8.255, 14.735], [4.552, 2.4, 13.524], [5.883, 0.305, 16.441], [2.282, 7.266, 15.55], [7.134, 10.268, 20.65], [6.073, 5.983, 15.447], [8.593, 2.327, 18.839], [4.878, 4.259, 15.92], [3.2, 4.84, 17.036], [10.057, 9.373, 16.167], [1.337, 1.429, 15.52], [10.029, 5.23, 14.649], [1.766, 6.266, 17.166], [5.526, 5.537, 12.982], [8.493, 7.663, 18.714], [9.946, 0.688, 14.966], [4.682, 3.272, 11.794], [5.497, 2.085, 18.782]]}, "run_times": ["melt and quench of 2 cells with the learned potential PET-MAD, 64 runs (168 atoms): 2,210 to 6,397 s each on 4 vCPUs (AMD EPYC, Intel Xeon).", "r²SCAN relaxation, 126 runs (168 atoms): 108 to 1,826 s each on 16 vCPUs (AMD EPYC, Intel Xeon).", "HSE06 single point, 4 runs (168 atoms): 455 to 894 s each on 16 vCPUs (AMD EPYC, Intel Xeon)."]}